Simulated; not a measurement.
{"material": "Al0.75Sc0.25N with compensating vacancies on 2.08% of the cation sites and compensating vacancies on 2.08% of the N sites, stress-free", "series": ["Wurtzites with 1 anion vacancy and 1 cation vacancy, in a cell of 48 formula units, stress-free: the host changes", "Al0.75Sc0.25N with n anion vacancies and n cation vacancies, in a cell of 48 formula units, stress-free: the number n changes"], "method": "Plane-wave PAW DFT in our DFT code, with static nuclei, in a neutral periodic cell of 48 formula units, Al35Sc12N47. Structures were searched with the learned potential PET-MAD, which also proposed the steps, and relaxed on r²SCAN+rVV10's forces at the k-point (¼, ¼, ¼). Values in r²SCAN, PBEsol and LDA are each relaxed again in that functional, on its own lattice, and HSE06's are single points on the r²SCAN+rVV10 structures. Energies, gaps and charges are taken on four k-points that include Γ, after a search for lower electronic states, which also tries spin in the main method, and in the others if the gap is narrow. A gap is between the last filled and the first empty level there, a defect's included. The smooth cutoff is centred at 570 eV, or 510 eV in HSE06. The cell's size and c/a are free, and it keeps its hexagonal shape. The cations are in one fixed quasi-random arrangement. Coordinations are Hoppe's effective ones, with their weighted bond lengths. The dopants' and vacancies' sites aren't searched again in the reversed state, so it can differ in energy. Uniform reversal is a climbing elastic band on which the columns of atoms along c are held in step. The atoms are otherwise free. A barrier is its top over the starting state. That top wasn't tested for a second unstable direction, so a lower way may lie beside it. The polarisation is half the charge that a reversal moves along c, by Berry phases. Those phases, and the images' and the reversed state's energies, are at (¼, ¼, ¼). The steepest slope is the field along c at which the band's own path would run downhill throughout. Nothing is relaxed in a field, so it only estimates the intrinsic coercive field. Real films switch by nuclei and moving walls, at lower fields. The free path holds no atoms, and its barrier depends on the cell's size. It was searched with PET-MAD, on which its way between the saddles rests. The other methods have only the saddle that is highest in the main one.", "known_errors": ["The checks against measurements give mean differences, for r²SCAN+rVV10 unless another method is named. Our marks were set beforehand. A value's is in brackets, and changes between compositions or stresses have to be within 50% of their size, with 80% going the right way.", "The polarisation, against the remanent one of AlScN, AlBN, AlYN, AlGdN, GaScN and ZnMgO films: 7% off on 15 values (mark 10%); the changes are 37% off; 6 of 6 go the right way. This met our marks.", "The steepest slope of a uniform reversal's energy against its polarisation, in stress-free cells, against alloy films' coercive fields: 4.0 times as large on 9 values (mark 50%). This missed our marks. In clamped AlScN it's 6 times. Films switch by nuclei and moving walls.", "That slope's relative changes, against those of coercive fields: the changes are 39% off; 12 of 14 go the right way. This met our marks.", "Barriers have no measured values. Other dopants weren't checked, nor the effects of vacancies.", "VASP's r²SCAN+rVV10 differs by 1% on 6 barriers (of 228 meV per formula unit on average).", "In undoped crystals, on 24 barriers (of 409 meV per formula unit on average), the differences from the RPA are 3% for r²SCAN+rVV10, 4% for r²SCAN, 8% for PBEsol, 4% for LDA and 2% for HSE06.", "The free path is searched twice, the second time harder, and the lower sound one is kept. ", "Our DFT code warns that the Berry phases' mesh is coarse, but 2×2×4 k-points changed 7 polarisations by 0.2% at most.", "Another quasi-random arrangement of the dopants changed 12 uniform barriers by 4% on average, and 19 meV per formula unit at most."], "starting_state": {"r²SCAN+rVV10": {"a_A": 3.233, "c_A": 4.964, "c_over_a": 1.535, "mean_u": 0.4014, "least_and_most_buckling_of_a_column_A": [0.01, 0.68], "volume_per_cation_site_A3": 22.47, "by_element": {"Al": {"coordination": 3.9, "bond_A": 1.895, "bader_charge_e": 2.49}, "Sc": {"coordination": 4.0, "bond_A": 2.081, "bader_charge_e": 1.89}, "N": {"coordination": 3.7, "bond_A": 1.924, "bader_charge_e": -2.34}}}, "gap_eV": {"r²SCAN+rVV10": 1.57, "HSE06": 2.28}}, "uniform_reversal": {"by the layered hexagonal structure": {"motion": "Each buckled layer flattens, and buckles the other way.", "barrier_meV_per_formula_unit": {"r²SCAN+rVV10": 90.0, "r²SCAN": 100.6, "PBEsol": 62.0, "LDA": 56.0, "HSE06": 89.9}, "polarisation_uC_per_cm2": {"r²SCAN+rVV10": 103.3, "r²SCAN": 103.8, "PBEsol": 101.9, "LDA": 102.4}, "steepest_slope_as_a_field_there_and_back_MV_per_cm": {"r²SCAN+rVV10": [13.7, 15.1], "r²SCAN": [15.2, 16.3], "PBEsol": [10.3, 11.3], "LDA": [9.6, 10.8]}, "reversed_state's_energy_meV_per_formula_unit": {"r²SCAN+rVV10": 2.3, "r²SCAN": 2.0, "PBEsol": 2.1, "LDA": 2.4}, "r²SCAN+rVV10": {"anions'_mean_travel_against_the_cations_A": 0.98, "effective_charge_of_an_anion_over_that_travel_e": -3.02, "images": {"charge_switched_uC_per_cm2": [0.0, 6.8, 17.1, 32.4, 54.2, 83.3, 105.6, 129.4, 156.8, 176.4, 190.5, 200.3, 206.7], "energy_meV_per_formula_unit": [0.0, 6.7, 25.8, 53.0, 78.5, 88.1, 87.8, 89.6, 79.6, 55.7, 28.3, 8.6, 2.3], "largest_force_left_eV_per_A": 0.06}}, "top": {"r²SCAN+rVV10": {"a_A": 3.374, "c_A": 4.335, "c_over_a": 1.285, "mean_u": 0.5211, "least_and_most_buckling_of_a_column_A": [-0.13, 0.15], "volume_per_cation_site_A3": 21.37, "by_element": {"Al": {"coordination": 4.2, "bond_A": 1.938, "bader_charge_e": 2.51}, "Sc": {"coordination": 4.6, "bond_A": 2.104, "bader_charge_e": 1.88}, "N": {"coordination": 4.2, "bond_A": 1.969, "bader_charge_e": -2.35}}}, "gap_eV": {"r²SCAN+rVV10": 1.65, "HSE06": 2.33}}}}, "lowest_free_path_found": {"search": "PET-MAD relaxed 10 paths, towards 1 reversed state. The one that was kept, by its r²SCAN+rVV10 top, began as the route by the layered hexagonal structure, taken by single columns. It has 18 high summits in PET-MAD, of which r²SCAN+rVV10 refined 1.", "barrier_meV_per_formula_unit": {"r²SCAN+rVV10": 55.9, "r²SCAN": 54.1, "PBEsol": 52.1, "LDA": 53.6, "HSE06": 52.5}, "r²SCAN+rVV10": {"barrier_eV_per_cell": 2.68, "barrier_over_the_lowest_uniform_one": 0.62, "columns_at_the_top": {"under a fifth of the way": 15, "on their way": 2, "over four fifths of the way": 7}}, "top": {"r²SCAN+rVV10": {"a_A": 3.248, "c_A": 4.96, "c_over_a": 1.527, "mean_u": 0.4598, "least_and_most_buckling_of_a_column_A": [-0.7, 0.59], "volume_per_cation_site_A3": 22.66, "by_element": {"Al": {"coordination": 3.9, "bond_A": 1.892, "bader_charge_e": 2.49}, "Sc": {"coordination": 4.0, "bond_A": 2.084, "bader_charge_e": 1.89}, "N": {"coordination": 3.7, "bond_A": 1.922, "bader_charge_e": -2.34}}}, "gap_eV": {"r²SCAN+rVV10": 2.01, "HSE06": 2.8}}}, "changes": {"from": "AlN with Sc on 25% of the cation sites, stress-free", "the barrier to uniform reversal by the layered hexagonal structure, in meV per formula unit": {"r²SCAN+rVV10": -27.4, "r²SCAN": -26.2, "PBEsol": -23.4, "LDA": -23.8, "HSE06": -25.4, "methods_agree_on_the_sign": "yes"}, "the barrier on the lowest free path found, in meV per formula unit": {"r²SCAN+rVV10": -19.3, "r²SCAN": -19.1, "PBEsol": -19.3, "LDA": -19.8, "HSE06": -19.8, "methods_agree_on_the_sign": "yes"}, "the polarisation that reverses by the layered hexagonal structure, in μC/cm²": {"r²SCAN+rVV10": -13.6, "r²SCAN": -13.5, "PBEsol": -13.7, "LDA": -14.2, "methods_agree_on_the_sign": "yes"}}, "r²SCAN+rVV10_structure_at_the_top_by_the_layered_hexagonal_structure": {"cell_A": [[10.122, 0.0, 0.0], [0.0, 11.688, 0.0], [0.0, 0.0, 8.671]], "fractional_positions": {"Al": "0.9948 0.0030 0.9598; 0.1528 0.2546 0.9618; 0.9949 0.1619 0.2130; 0.1586 0.4137 0.2093; 0.9980 0.9987 0.4641; 0.1559 0.2488 0.4645; 0.9947 0.1636 0.7110; 0.1544 0.4123 0.7144; 0.9943 0.4983 0.9584; 0.0000 0.6665 0.2177; 0.1673 0.9201 0.1856; 0.9969 0.4987 0.4656; 0.1582 0.7550 0.4619; 0.9970 0.6626 0.7069; 0.1638 0.9161 0.7374; 0.5030 0.4125 0.2138; 0.5028 0.2433 0.4611; 0.3289 0.4896 0.9595; 0.5082 0.7202 0.9693; 0.4974 0.9183 0.2490; 0.5078 0.7458 0.4516; 0.5041 0.9118 0.6893; 0.8373 0.2463 0.9544; 0.6730 0.1601 0.2211; 0.6745 0.9950 0.4603; 0.8342 0.2429 0.4697; 0.6709 0.1581 0.7053; 0.8362 0.4135 0.7075; 0.6753 0.4980 0.9567; 0.8380 0.7485 0.9552; 0.8421 0.9153 0.2147; 0.6702 0.4961 0.4682; 0.8395 0.7526 0.4691; 0.6765 0.6695 0.7133; 0.8364 0.9161 0.7098", "Sc": "0.1567 0.7474 0.9640; 0.5100 0.2497 0.9733; 0.3250 0.1651 0.2162; 0.3202 0.9945 0.4733; 0.3268 0.1552 0.7470; 0.5060 0.4112 0.7158; 0.3306 0.6636 0.2122; 0.3282 0.4885 0.4652; 0.3350 0.6701 0.7152; 0.6641 0.9925 0.9681; 0.8360 0.4077 0.2191; 0.6795 0.6663 0.2153", "N": "0.0020 0.0002 0.2240; 0.1438 0.2547 0.2266; 0.9970 0.1606 0.4784; 0.1491 0.4095 0.4789; 0.9935 0.0017 0.7276; 0.1474 0.2520 0.7263; 0.9949 0.1661 0.9740; 0.1568 0.4186 0.9734; 0.0071 0.5064 0.2290; 0.1569 0.7554 0.2287; 0.9990 0.6631 0.4765; 0.1474 0.9113 0.4873; 0.9953 0.4999 0.7232; 0.1546 0.7484 0.7202; 0.9842 0.6567 0.9766; 0.1467 0.9176 0.9654; 0.3352 0.9847 0.2290; 0.5159 0.2485 0.2299; 0.3275 0.1767 0.4596; 0.5120 0.4077 0.4730; 0.3410 0.9769 0.7176; 0.5129 0.2360 0.7230; 0.3226 0.1951 0.9691; 0.5066 0.4283 0.9785; 0.3303 0.4816 0.2212; 0.5064 0.7648 0.1946; 0.3414 0.6775 0.4712; 0.5163 0.9038 0.4705; 0.3203 0.4903 0.7275; 0.5209 0.7610 0.7571; 0.3415 0.6531 0.9731; 0.6638 0.9930 0.2271; 0.8331 0.2338 0.2350; 0.6684 0.1566 0.4740; 0.8340 0.4122 0.4804; 0.6657 0.9929 0.7217; 0.8301 0.2466 0.7175; 0.6872 0.1588 0.9798; 0.8339 0.4096 0.9681; 0.6604 0.4944 0.2327; 0.8485 0.7565 0.2345; 0.6672 0.6672 0.4810; 0.8348 0.9166 0.4746; 0.6812 0.5068 0.7210; 0.8377 0.7521 0.7184; 0.6803 0.6599 0.9706; 0.8385 0.9094 0.9774"}}, "run_times": ["one route's r²SCAN+rVV10 relaxations and elastic bands in our DFT code, with starts and steps from PET-MAD (94 atoms): 910 s on 8 vCPUs (AMD EPYC 9755).", "a search for paths with PET-MAD, and its r²SCAN+rVV10 saddles in our DFT code, 2 runs (94 atoms): 1,992 to 7,455 s each on 16 vCPUs (Intel Xeon 6975P-C, Intel Xeon Platinum 8259CL).", "r²SCAN+rVV10 single points in our DFT code, with a search for lower electronic states and Bader charges (94 atoms): 749 s on 8 vCPUs (AMD EPYC 9755).", "the phases, bands and saddle relaxed again in r²SCAN, in our DFT code, with steps from PET-MAD (94 atoms): 669 s on 8 vCPUs (AMD EPYC 9755).", "r²SCAN single points in our DFT code, with a search for lower electronic states (94 atoms): 318 s on 8 vCPUs (AMD EPYC 9755).", "the phases, bands and saddle relaxed again in PBEsol, in our DFT code, with steps from PET-MAD (94 atoms): 437 s on 8 vCPUs (AMD EPYC 9755).", "PBEsol single points in our DFT code, with a search for lower electronic states (94 atoms): 132 s on 8 vCPUs (AMD EPYC 9755).", "the phases, bands and saddle relaxed again in LDA, in our DFT code, with steps from PET-MAD (94 atoms): 385 s on 8 vCPUs (AMD EPYC 9755).", "LDA single points in our DFT code, with a search for lower electronic states (94 atoms): 139 s on 8 vCPUs (AMD EPYC 9755).", "HSE06 single points in our DFT code, with a search for lower electronic states (94 atoms): 48 s on one H100.", "r²SCAN+rVV10 single points in our DFT code, with a search for lower electronic states and Berry phases (94 atoms): 461 s on 8 vCPUs (AMD EPYC 9755).", "r²SCAN single points in our DFT code, with a search for lower electronic states and Berry phases (94 atoms): 386 s on 8 vCPUs (AMD EPYC 9755).", "PBEsol single points in our DFT code, with a search for lower electronic states and Berry phases (94 atoms): 99 s on 8 vCPUs (AMD EPYC 9755).", "LDA single points in our DFT code, with a search for lower electronic states and Berry phases (94 atoms): 85 s on 8 vCPUs (AMD EPYC 9755)."]}